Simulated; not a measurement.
{"what": "the Si 2p and O 1s XPS lines at a defect", "defect": "a vacancy of O", "place": "0.6 Å into the amorphous SiO₂ from interface 2, strained Si₀.₇₅Ge₀.₂₅(110) under SiO₂", "stack": "SiO₂ on strained Si₀.₇₅Ge₀.₂₅(110)", "series": ["XPS lines: the O vacancy in a stack of SiO₂ on strained Si₀.₇₅Ge₀.₂₅(110), by its depth at interface 2, strained Si₀.₇₅Ge₀.₂₅(110) under SiO₂"], "model": "The clean cell has 231 atoms and is 10.9 × 11.5 Å in the plane. It repeats 19 Å of Si₀.₇₅Ge₀.₂₅ and 12 Å of amorphous SiO₂, with no vacuum. In the plane the Si₀.₇₅Ge₀.₂₅ has r²SCAN's lattice constant of Si (a = 5.444 Å). The alloy has its share of Ge in each plane, at random, but its atoms that bond to the film's anions are all Si, and so are those that bear H. Its band edges are those of a 16-atom cell, which in r²SCAN lay within 0.06 eV (about 10% of the gap) of the mean of six random 64-atom ones. The film is one small, fully bonded network of about 2.3 g/cm³, which stands in for the glass. The channel's atoms with one, two and three bonds to O number 10, 1 and 0 at interface 1, and 10, 0 and 0 at interface 2. The cell has the bonds of a model of SiO₂ on Si(110). That is one of 48 networks that were annealed by switching bonds under a model of springs, with six H atoms on chosen sorts of site. The learned potential PET-MAD relaxed the lowest, and r²SCAN chose among eight for a low energy, a clean gap, a small field in the channel and a usual density. The cell was aged until 47 anneals and pushes with PET-MAD proposed nothing that r²SCAN put 0.01 eV lower. r²SCAN then relaxed its atoms and its period. A real interface has many local structures, and this is only one.", "method": "XPS binding energies by ΔSCF in VASP 6.6.1, with plane waves to 420 eV and PAW potentials, in the screened hybrid HSE06, the meta-GGA r²SCAN and the GGA PBEsol, each self-consistent. A binding energy is the total energy with one core electron taken from one atom, less the ground state's, with the atoms held. The valence electrons relax about the hole. The hole is spherical and has no spin, and the other core electrons are frozen, so there are no multiplets, spin–orbit splittings, satellites or widths. The structures were relaxed beforehand in our DFT code's HSE06. The runs have the one k-point (¼, ¼, ¼). The electron leaves the cell, and the hole's periodic images are removed by this study's own solution of Komsa and Pasquarello's model, with the layers' calculated optical permittivities. That leaves a lone hole at its nearest interface, with the thick layer on each side going on for ever, and with any layer of under 8.5 Å between them as it is. No layer has free carriers. The defect has the lowest form that a search found near its site, from starts that were built by rule or proposed by learned potentials. It's named as it was built, and its bonds show what it became. Only a few of the added and near atoms have a hole. Most near ones were picked for a bond to an added atom or for the largest change of their potential in our DFT code, so they aren't typical. Each charge has the spin that a search for lower electronic states found in our DFT code, and keeps it with the hole. Of the charges that stayed at the defect, those given are up to three that HSE06 has lowest as the Fermi level crosses the gap of Si₀.₇₅Ge₀.₂₅, with the one at its top, and the neutral one of a bare O vacancy. None under −4 was tried, and those over +4 only for some impurities and added protons. The defect's own images are removed by that model too, with static permittivities, and its cell is lined up with the clean stack at the far atoms. The PAW files are Ge_d_GW, H, O and Si_GW. VASP's warning from BRMIX comes once, as a charged cell's run starts from neutral atoms' densities, and is harmless there. Where mixing didn't settle, a run went on by direct minimisation, and any error from FEXCP is that first try's.", "known_errors": "Against measurements, this study's HSE06 values (r²SCAN's at metals) were off on average by 0.32 eV (28.4%) in 55 shifts of atoms at interfaces or defects (with the right sign in 50 of the 51 of 0.3 eV or more), 0.33 eV (12.1%) in 16 shifts between layers (with the right sign in 16 of the 16 of 0.3 eV or more) and 0.42 eV (42% of a typical shift of 1 eV) in 38 lines counted from another element's or from a metal's Fermi level. Our marks are 25% with nine right signs in ten for each of the first two groups, and 0.5 eV for the third. By those, the first misses. Without GeO₂'s values, whose miss led us to change Ge's PAW file, the first group was 0.29 eV (26.6%) off, and the first misses. 49 more measured values have no calculated one. A measured peak's assignment to a bonding is itself often inferred, and some were measured on another shell, as Ga's and Ge's 3d. Of the shifts in the first two groups, Si's 36 were 0.20 eV (10.8%) off; O's 12 were 0.50 eV (32.1%) off. As a test of the frozen core, HSE06's shifts between gas molecules were set against all-electron ΔSCF in PySCF: Si 2p was, on average over 5 shifts, 0.26 eV (12%) too large; O 1s was, on average over 15 shifts, 0.02 eV (1%) off. In r²SCAN, a cell of twice the area moved six shifts in three clean stacks by up to 0.04 eV (4% of a shift of 1 eV), and a 4 × 4 mesh of k-points by up to 0.01. A shift between two layers includes this model's interface dipole. Its error can only be judged from the band offsets, which have the functional's own error too. Over this study's defects the size checks average 0.02, 0.03 and 0.07 eV at charges 0, ±1 and ±2 (about 9, 3 and 6% of the initial-state changes), though far-reaching forms have none. At ±3 and ±4, where few have one, the correction for the defect's images averages 0.4 eV (25%). No higher charge has one, so those are the least sure. ", "conventions": "A shift is positive where the binding energy is higher, and counts from a layer's mean line in the clean stack: Si 2p from that of the Si₀.₇₅Ge₀.₂₅ and O 1s from that of the amorphous SiO₂. A mean line is that of the layer's regular inner atoms, with their mean initial state and the mean screening of up to three of them. A shift's initial-state part is that of the core's Kohn–Sham level in the ground state, and its final-state part is the rest, which comes from how the hole is screened. Each binding energy is calculated as a difference from the same line in a gas, and put on an absolute scale by the measured Si 2p at 107.3 eV in SiH₄ (as given in Ozaki, arXiv:1607.05544, 2016) and O 1s at 539.9 eV in H₂O (as given in Huang, J. Chem. Theory Comput., 20, 7990, 2024). A shift uses no measured value. The valence edge of Si₀.₇₅Ge₀.₂₅ is its bulk's, at the layer's middle in the clean stack, in each functional's own bands, and a crystal's includes spin–orbit coupling. Its distance from this cell's last filled level is our DFT code's, with r²SCAN's for PBEsol. A measurement from the Fermi level is higher by that level's height over the edge. An IAO charge is an atom's charge in our DFT code's intrinsic atomic orbitals, in HSE06, without the hole. Atoms keep their numbers in the clean stack. A depth counts from the plane that divides two layers, which an interface's own atoms can lie on either side of. Both interfaces are strained Si₀.₇₅Ge₀.₂₅(110) under SiO₂. Added atoms follow the last. A change is an atom's binding energy with the defect, less its own in the clean stack. Places in Å count from the defect's centre, with z across the layers. A size check is what a cell of twice the area, relaxed again, would add to a line's initial-state part, going by the potential at that atom in our DFT code's HSE06. The values don't include it.", "mean_lines_of_the_clean_stack": [{"line": "Si 2p", "layer": "Si₀.₇₅Ge₀.₂₅", "inner_atoms": 54, "of_which_a_hole_counts_in_the_mean": 1, "shift_eV": "the zero", "Si 2p binding energy from the valence edge of Si₀.₇₅Ge₀.₂₅, eV": {"HSE06": 99.41, "r²SCAN": 99.53, "PBEsol": 99.83}, "standard_deviation_of_their_initial_state_shifts_in_PBEsol_eV": 0.06, "slope_of_the_layer's_initial_state_shifts_along_z_in_PBEsol_eV_per_nm": 0.01, "part of the line that is screening by the other layers, in the continuum model, eV": 0.02}, {"line": "Si 2p", "layer": "amorphous SiO₂", "inner_atoms": 17, "of_which_a_hole_counts_in_the_mean": 3, "shift_eV": {"HSE06": 3.91, "r²SCAN": 4.02, "PBEsol": 3.64}, "Si 2p binding energy from the valence edge of Si₀.₇₅Ge₀.₂₅, eV": {"HSE06": 103.31, "r²SCAN": 103.55, "PBEsol": 103.47}, "standard_deviation_of_their_initial_state_shifts_in_PBEsol_eV": 0.13, "slope_of_the_layer's_initial_state_shifts_along_z_in_PBEsol_eV_per_nm": 0.03, "part of the line that is screening by the other layers, in the continuum model, eV": -0.26}, {"line": "O 1s", "layer": "amorphous SiO₂", "inner_atoms": 34, "of_which_a_hole_counts_in_the_mean": 3, "shift_eV": "the zero", "O 1s binding energy from the valence edge of Si₀.₇₅Ge₀.₂₅, eV": {"HSE06": 532.33, "r²SCAN": 532.63, "PBEsol": 532.78}, "standard_deviation_of_their_initial_state_shifts_in_PBEsol_eV": 0.12, "slope_of_the_layer's_initial_state_shifts_along_z_in_PBEsol_eV_per_nm": 0.03, "part of the line that is screening by the other layers, in the continuum model, eV": -0.22}], "the_same_atoms_in_the_clean_stack": [{"atom": "Si11", "place": "0.8 Å into the Si₀.₇₅Ge₀.₂₅ from interface 2", "bonds_angstrom": {"O188": 1.644, "Si6": 2.329, "Si22": 2.334, "Si12": 2.338}, "iao_charge": 0.53, "Si 2p shift, eV": {"HSE06": 0.69, "r²SCAN": 0.69, "PBEsol": 0.59}, "parts_of_PBEsol's_shift_eV": {"initial_state": 0.16, "final_state": 0.43}}, {"atom": "Si143", "place": "2.2 Å into the amorphous SiO₂ from interface 2", "bonds_angstrom": {"O172": 1.591, "O188": 1.608, "O199": 1.618, "O212": 1.623}, "iao_charge": 1.81, "Si 2p shift, eV": {"HSE06": 3.3, "r²SCAN": 3.42, "PBEsol": 3.04}, "parts_of_PBEsol's_shift_eV": {"initial_state": 1.0, "final_state": 2.04}}, {"atom": "O212", "place": "2.7 Å into the amorphous SiO₂ from interface 2", "bonds_angstrom": {"Si152": 1.616, "Si143": 1.623}, "bond_angles_degrees": [121], "iao_charge": -0.92, "O 1s shift, eV": {"HSE06": -0.32, "r²SCAN": -0.33, "PBEsol": -0.35}, "parts_of_PBEsol's_shift_eV": {"initial_state": -0.1, "final_state": -0.25}}], "with_the_defect": [{"charge": "0", "net_spin_moment_mu_B": 0, "Fermi levels at which our DFT code's HSE06 has it lowest of the charges that stayed at the defect, in eV over the valence edge of Si₀.₇₅Ge₀.₂₅ where that layer comes nearest, in a gap of 0.9 eV": [0.0, 0.9], "place": "0.6 Å into the amorphous SiO₂ from interface 2", "new_bonds_angstrom": {"Si11–Si143": 2.42}, "atoms_with_a_hole": [{"atom": "Si11", "which": "1.3 Å from the defect's centre", "place": "0.5 Å into the Si₀.₇₅Ge₀.₂₅ from interface 2", "bonds_angstrom": {"Si6": 2.346, "Si12": 2.356, "Si22": 2.389, "Si143": 2.419}, "iao_charge": -0.18, "Si 2p shift, eV": {"HSE06": 0.03, "r²SCAN": 0.02, "PBEsol": 0.01}, "parts_of_PBEsol's_shift_eV": {"initial_state": -0.17, "final_state": 0.18}, "change_eV": {"HSE06": -0.65, "r²SCAN": -0.67, "PBEsol": -0.57}, "parts_of_PBEsol's_change_eV": {"initial_state": -0.34, "final_state": -0.23}, "size_check_eV": 0.0}, {"atom": "Si143", "which": "1.2 Å from the defect's centre", "place": "1.8 Å into the amorphous SiO₂ from interface 2", "bonds_angstrom": {"O172": 1.604, "O199": 1.624, "O212": 1.64, "Si11": 2.419}, "iao_charge": 1.48, "Si 2p shift, eV": {"HSE06": 2.58, "r²SCAN": 2.65, "PBEsol": 2.35}, "parts_of_PBEsol's_shift_eV": {"initial_state": 1.09, "final_state": 1.26}, "change_eV": {"HSE06": -0.72, "r²SCAN": -0.77, "PBEsol": -0.69}, "parts_of_PBEsol's_change_eV": {"initial_state": 0.09, "final_state": -0.78}, "size_check_eV": 0.01}, {"atom": "O212", "which": "2.3 Å from the defect's centre", "place": "2.3 Å into the amorphous SiO₂ from interface 2", "bonds_angstrom": {"Si152": 1.622, "Si143": 1.64}, "bond_angles_degrees": [127], "iao_charge": -0.9, "O 1s shift, eV": {"HSE06": -0.52, "r²SCAN": -0.53, "PBEsol": -0.55}, "parts_of_PBEsol's_shift_eV": {"initial_state": 0.06, "final_state": -0.61}, "change_eV": {"HSE06": -0.19, "r²SCAN": -0.19, "PBEsol": -0.2}, "parts_of_PBEsol's_change_eV": {"initial_state": 0.16, "final_state": -0.36}, "size_check_eV": 0.0}], "near_atoms_angstrom": {"Si143": [-0.07, -0.11, -1.23], "Si11": [-0.8, -0.12, 1.07], "O212": [0.89, 1.1, -1.76], "O199": [0.75, -1.48, -1.56], "O172": [-1.4, -0.12, -2.12], "Si22": [0.61, -0.13, 3.0], "Si6": [-2.29, 1.68, 1.33], "Si152": [2.5, 1.22, -1.58], "Si12": [-2.2, -2.0, 1.34], "Si146": [2.35, -1.71, -1.53], "O216": [2.72, 2.0, -0.19], "O192": [3.09, -0.28, -1.47], "O184": [2.67, -2.48, -0.15], "O231": [-0.55, 3.6, -0.42], "O219": [-3.36, 1.56, 0.06], "O200": [-3.34, -1.91, 0.16], "Si5": [-1.02, 3.65, 1.18]}, "PBEsol's initial-state changes of the near atoms' lines, with no hole, eV": {"Si143 2p": 0.09, "Si11 2p": -0.34, "O212 1s": 0.16, "O199 1s": 0.09, "O172 1s": 0.0, "Si22 2p": 0.27, "Si6 2p": 0.18, "Si152 2p": 0.11, "Si12 2p": 0.16, "Si146 2p": 0.02, "O216 1s": -0.04, "O192 1s": 0.05, "O184 1s": -0.05, "O231 1s": 0.0, "O219 1s": 0.02, "O200 1s": 0.0, "Si5 2p": 0.02}}], "agreement_of_the_functionals_on_the_changes": {"margin": 0.1, "all methods": {"on_each_atom's_sign": {"agree": 3, "disagree": 0}, "on_each_pair's_order": {"agree": 2, "disagree": 0, "too_close_to_tell": 1}}, "r²SCAN against HSE06": {"on_each_atom's_sign": {"agree": 3, "disagree": 0}, "on_each_pair's_order": {"agree": 2, "disagree": 0, "too_close_to_tell": 1}, "mean_difference": -0.0233, "mean_absolute_difference_as_percent_of_the_mean_size": 4.5, "mean_absolute_difference_in_changes_between_atoms_as_percent_of_their_mean_size": 9.4}, "PBEsol against HSE06": {"on_each_atom's_sign": {"agree": 3, "disagree": 0}, "on_each_pair's_order": {"agree": 2, "disagree": 0, "too_close_to_tell": 1}, "mean_difference": 0.0333, "mean_absolute_difference_as_percent_of_the_mean_size": 7.7, "mean_absolute_difference_in_changes_between_atoms_as_percent_of_their_mean_size": 17.0}}, "median minutes for one hole on 32 CPUs, with each functional starting from the last one's orbitals": {"PBEsol": 3.9, "r²SCAN": 5.2, "HSE06": 23.9}, "run_times": ["single points of the ground state in VASP, in PBEsol, then r²SCAN, then HSE06, 2 runs (230 to 231 atoms): 2,427 to 2,436 s each on 32 vCPUs (AMD EPYC).", "single points with a core hole in VASP, in PBEsol, then r²SCAN, then HSE06, 13 runs (230 to 231 atoms): 1,481 to 3,208 s each on 32 vCPUs (AMD EPYC, Intel Xeon)."]}